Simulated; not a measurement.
{"formula": "SrCaCoF7", "space_group": "Pnma", "property": "surface energy and band edges", "of": {"face": "(1 0 0)", "termination": "F, with CaF4 at 0.63 Å beneath it as cut"}, "method": {"name": "r²SCAN+U (U = 2.3 eV on Co) on a slab", "program": "dft", "known_error": "Magnets with a gap are untested, and on ten faces of other crystals ionisation energies were on average 0.8 eV too low in r²SCAN and 0.4 eV off in HSE06, and up to 1.7 and 1.1 too low. No slab in those tests had a U."}, "notes": ["The slab was started in the crystal's magnetic order, and no other was tried at the face.", "The band edges are the crystal's own, and leave out the face's states in the gap.", "The moments are sizes, for each element's outermost atoms, however deep those lie. Each is within a sphere whose radius is about 0.4 of its atom's shortest bond, so a change in that bond at the face changes the value by that alone.", "The cut breaks 2.8 Ca–F (2.26 Å), 2.8 Co–F (1.87 Å) and 2.8 Sr–F (2.47 Å) bonds per nm², for the two new faces together.", "The slab is bare and stoichiometric. A learned potential (PET-OMat) chose its cut and starting positions, from which r²SCAN+U relaxed it, with its middle held. A reconstruction may have been missed.", "The remaining notes are on the crystal's structure and ground state.", "In our tests on five chlorides and bromides, the gap in r²SCAN with a U was up to 1.5 eV too narrow. We have tested no fluoride, whose gap may be several eV too narrow.", "r²SCAN+U can choose the wrong magnetic order, or give one to a crystal that really has none."], "caution": "Some of these results are doubtful; see the notes after them.", "values": {"surface_energy_J_per_m2": 0.61, "ionisation_energy_eV": 8.41, "electron_affinity_eV": 5.66, "gap_at_face_eV": 1.73, "filled_surface_states_above_valence_top_eV": 0.29, "empty_surface_states_below_conduction_bottom_eV": 0.73, "tensile_surface_stress_averaged_over_directions_N_per_m": 0.0, "outer_atoms_move_out_from_slab_middle_A": {"F": -0.13}, "moment_within_spheres_of_topmost_atoms_μB": {"Co": 3.05}, "their_moment_within_spheres_in_the_crystal_μB": {"Co": 3.12}}, "structure": {"cell": {"a": 7.923, "b": 7.282, "c": 9.875}, "sites": [["Sr", "4c", 0.1931, 0.25, 0.1099], ["Ca", "4c", 0.3789, 0.25, 0.7552], ["Co", "4c", 0.1795, 0.25, 0.4448], ["F", "4c", 0.1242, 0.25, 0.8625], ["F", "4c", 0.384, 0.25, 0.3566], ["F", "4c", 0.4638, 0.25, 0.9796], ["F", "8d", 0.1082, 0.0627, 0.3147], ["F", "8d", 0.2401, 0.5758, 0.0791]], "relaxed_in": "r²SCAN+U (U = 2.3 eV on Co)", "starting_structure": "a guess, made by putting other elements into another crystal's structure, and relaxing or resizing it with learned potentials", "slab": {"atoms": 120, "thickness_A": 23.8, "surface_cell": {"a": 7.28, "b": 9.87, "gamma": 90.0}}}, "ground_state": {"method": "r²SCAN+U", "program": "dft", "energy_above_hull_meV_per_atom": 5, "magnetic_order": "antiferromagnetic"}, "notes_on_the_results": {"notes": ["A calculation of the band edges in HSE06 failed.", "In the slab's middle, the orbitals that have a U started from the crystal's own filling. Near its faces they went on from a thinner slab's, which had started from that too. The free atoms were slightly shaken. Some or all of the outer Co ions ended in another filling than the crystal's. The outer ions' other fillings weren't searched, and one may lie lower.", "Another cut of this face gives 0.57 J/m²."]}, "run_times": {"this_property": ["The learned potential PET-OMat, first guess at the structure, which DFT may not use (40 atoms): 15 s on 4 vCPUs (AMD EPYC).", "The learned potential PET-OMat, screening and relaxations of candidate slabs, 4 runs: from 2.4 min (at most 96 atoms, 1 face) to 16 min (at most 200 atoms, 7 faces) on 16 vCPUs (AMD EPYC), summing to 28 min.", "r²SCAN+U relaxation in a fixed cell, 10 runs (spin-polarised): from 2.3 min (40 atoms, 3×3×3 k-mesh, 5 steps) to 52 min (80 atoms, 9 k-points, cell with vacuum, 19 steps) on 16 vCPUs, summing to 2.2 h.", "r²SCAN+U single point, 13 runs (spin-polarised): from 55 s (40 atoms, 36 k-points) to 12 min (120 atoms, 9 k-points, cell with vacuum) on 16 vCPUs (Intel Xeon), summing to 48 min.", "r²SCAN+U single point with band energies, 4 runs (spin-polarised): from 50 s (40 atoms, 3×3×3 k-mesh, bands at 1 k-point) to 17 min (120 atoms, 9 k-points, bands at 17 k-points, cell with vacuum) on 16 vCPUs, summing to 40 min.", "HSE06 single point with band energies (40 atoms, 3×3×3 k-mesh, bands at 3 k-points, spin-polarised): 4.9 min on 32 vCPUs (Intel Xeon).", "HSE06 single point, with its SCF unconverged, 3 runs (80 atoms, 4 k-points, spin-polarised, cell with vacuum): 19 to 25 min each on 32 vCPUs (Intel Xeon), summing to 66 min.", "HSE06 single point, 2 runs (80 atoms, 4 k-points, spin-polarised, cell with vacuum): 4.6 to 4.7 h each on 32 vCPUs (Intel Xeon).", "HSE06 single point, unfinished (80 atoms, 4 k-points, spin-polarised, cell with vacuum): 5.0 h on 32 vCPUs (Intel Xeon).", "Together these used 562 vCPU-hours.", "These runs were for 4 cuts of its faces together."]}}